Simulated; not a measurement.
{"formula": "Hf4VN4", "space_group": "I4/m", "property": "band gap", "method": {"name": "HSE06, without phonons or spin–orbit coupling", "program": "dft", "known_error": "In our tests HSE06 left no gap in two magnets that are measured to have one of about 1 eV or more."}, "notes": ["The calculation keeps the crystal's symmetry, so it could miss a gap that needs orbitals or charges to order, or atoms to pair.", "The remaining notes are on the crystal's structure and ground state.", "A non-collinear magnetic order, of which none was calculated, may be lower.", "r²SCAN can give a metal moments that are too large, or that the real one lacks, and can choose the wrong order."], "structure": {"cell": {"a": 6.986, "c": 4.528}, "sites": [["Hf", "8h", 0.1977, 0.3941, 0], ["V", "2a", 0, 0, 0], ["N", "8h", 0.0981, 0.7003, 0]], "relaxed_in": "r²SCAN", "starting_structure": "a guess, made by putting other elements into a known structure and scaling its cell"}, "values": {"band_gap_eV": 0.0}, "ground_state": {"method": "r²SCAN", "program": "dft", "energy_above_hull_meV_per_atom": 114, "band_gap_eV": 0.0, "band_gap_with_spin_orbit_eV": 0.0, "magnetic_order": "ferromagnetic"}, "notes_on_the_results": {"notes": ["Neither spin has a gap at the Fermi level in HSE06."]}, "run_times": {"this_property": ["HSE06 single point with band energies (9 atoms, 192 k-points, bands at 4 k-points, spin-polarised): 45 s on 16 vCPUs (AMD EPYC).", "PBEsol+U single point, 2 runs (9 atoms, 45 k-points, spin-polarised): 5 to 6 s each on 4 vCPUs (AMD EPYC).", "PBEsol+U search for the lowest filling of the orbitals (9 atoms, 45 k-points, spin-polarised, light settings): 5 s on 4 vCPUs (AMD EPYC).", "HSE06 single point (9 atoms, 192 k-points, spin-polarised): 47 s on 16 vCPUs (AMD EPYC).", "Together these used 26 vCPU-minutes."]}}